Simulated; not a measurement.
{"formula": "Ba2MgMoO6", "space_group": "Fm-3m", "property": "Bader charges", "method": {"name": "r²SCAN, with Bader's analysis of the density", "program": "our DFT code", "known_error": "In our tests on over 100 crystals, our DFT code's and VASP's mean charges of an element differed by 0.01 e in the median, and by about 0.3 e at most, in perchlorates, where our DFT code's match a calculation with all the electrons."}, "notes": ["A Bader charge is not an oxidation state: in a salt it's usually smaller, and in an alloy it also counts how the atoms share the space.", "Our own script averages the atoms' charges, and gives any maximum of the density on a bond between two like atoms of a non-metal or metalloid to those atoms.", "The remaining notes are on the crystal's structure and ground state.", "The gap in r²SCAN is typically 20 to 30% too narrow, by our tests."], "values": {"mean_charges_e": {"Ba": 1.6, "Mg": 1.77, "Mo": 2.84, "O": -1.3}, "mean_basin_volumes_Å3": {"Ba": 21.0, "Mg": 4.7, "Mo": 8.3, "O": 13.0}}, "structure": {"cell": {"a": 8.098}, "sites": [["Ba", "8c", 0.25, 0.25, 0.25], ["Mg", "4a", 0, 0, 0], ["Mo", "4b", 0.5, 0.5, 0.5], ["O", "24e", 0.2618, 0, 0]], "relaxed_in": "r²SCAN", "starting_structure": "a calculated one from the Materials Cloud three-dimensional crystals database, as copied in the data set Massive Atomic Diversity"}, "ground_state": {"method": "r²SCAN", "program": "our DFT code", "energy_above_hull_meV_per_atom": 0, "magnetic_order": "none"}, "run_times": {"this_property": ["Our DFT code, r²SCAN single point with Bader charges (10 atoms, 7×7×7 k-mesh): 8 s on 4 vCPUs (AMD EPYC)."]}}